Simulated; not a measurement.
{"property": "capture of carriers at a defect's level", "host": "germanium", "formula": "Ge", "space_group": "Fd-3m", "defect": "Ga on a site of Ge next to N on a site of Ge", "symbol": "Ga_Ge–N_Ge", "level": "(0/-1)", "series": ["Capture at the levels of Ga_Ge–N_Ge in germanium", "Capture at the (0/-1) level of Ga_Ge in germanium, alone and with a neighbouring defect", "Capture at the (0/-1) level of N_Ge in germanium, alone and with a neighbouring defect"], "method": "Every value is calculated by DFT, and not measured, in our plane-wave PAW DFT code. Each is under its method's name: the screened hybrid HSE06; DD-r²SCAN, which is r²SCAN with a share of 1/ε∞ = 0.065 of unscreened exact exchange; the middle-range hybrid HISS; or plain r²SCAN, whose gap is too narrow. The cell has 216 sites, on the measured lattice (at 298 K, doi:10.1107/S0021889875010965), with a shifted 2×2×2 k-mesh and smooth cutoffs centred on 480 eV (HSE06 and HISS) and 510 eV (DD-r²SCAN and r²SCAN). The defect's runs and the band edges take large frozen cores for Ge. Each charge's start came from a search of many sites, shapes and spins in r²SCAN and HSE06, on an earlier build. HSE06 relaxed those starts. To find two states that a downhill path joins, one charge's structure is then given the other charge and relaxed. Each method relaxed both states at those spins, and followed each along the line through the minima, with closed shells kept unpolarised. Lower electronic states were searched for at both minima's structures, and not at the other points. The points take a looser SCF tolerance than the default, which moved a test's energy by under 0.2 meV. Where the carrier leaves its orbital on the defect, the difference of the two curves is extended as a straight line. Levels have Kumagai and Oba's correction (Phys. Rev. B 89, 195205), and count from that method's own band edges. Cross-sections follow Alkauskas, Yan and Van de Walle (Phys. Rev. B 90, 075202), on each method's anharmonic curves. All take HSE06's electron–phonon coupling with the bands within 26 meV of the edge, uncorrected for the cell's charge, and a point charge's Sommerfeld factor at HSE06's harmonic mean mass. That analysis is by our own code. There is no spin–orbit coupling, dispersion term, vibrational entropy or narrowing of the gap by vibrations.", "lab_check": {"result": "This kind missed most of the marks that were set before it was compared with measurements. Only its levels passed. The figures are HSE06's, mostly for Si, Ge and GaN, and no gate oxide or silicon nitride was checked.", "levels": "Passed in HSE06 and DD-r²SCAN, and missed in the other two. 55 of 57 were found, and missed by 0.13 eV on average (10% of the gap), and by up to 0.67. DD-r²SCAN's missed by 0.13, HISS's by 0.18 and r²SCAN's by 0.28. Differences within a host missed by 0.14 eV, which is 90% of their mean size, though those over 0.2 eV had the right sign in 93% of pairs. The only three in oxides (Ga₂O₃ and ZnO) were all about 0.4 eV too shallow (34 to 71% of their depth). HSE06's gaps of GaN and AlN are 8% too narrow, and the other hybrids' 5 to 16% too wide. Oxides' gaps may be further off.", "relaxation_energies": "Missed. 20 were too large by 0.17 eV on average (53% of the measured mean), as an offset and not a factor, and the other hybrids' were larger still. In GaN about 0.07 eV of that comes from how the measured ones are defined. Changes within a host were good to 28%, and those over 0.1 eV had the right sign in 96% of pairs. Ten phonon energies were 37% too low, largely as they leave out the ions beyond the cell.", "light": "Missed. All 16 energies were too low, by 0.45 eV on average (17%; DD-r²SCAN's missed by 12% and HISS's by 11%) and by up to 1.3 in ZnO, though changes over 0.2 eV within a host all had the right sign. Ten widths in GaN were within 11% on average, but their order was unreliable.", "cross_sections": "Missed badly. 30 of 44 got a value. The 16 that release under three times their relaxation energy were off by a median factor of 10, and by up to 10⁵. The other 14 were off by a median factor of about 6,000, and by up to 10¹⁰ or more, nearly all too low, as were all 7 at attractive centres.", "barriers": "Missed. The cross-sections' own had a value for only 11, which missed by 0.02 eV on average, or as much as their size. Of the 16 classical barriers on the curves, 8 were under 0.1 eV, and the rest were 0.12 to 2.3 eV. So a high barrier or a small cross-section here doesn't show that the real capture is slow."}, "known_error": "A random sample, of 69 levels of 25 defects, was repeated in HSE06 in a cell about twice as large, at one k-point. In gaps over 2 eV the levels moved by 0.3% of the gap on average, the relaxation energies by 1.5% of their mean and the barriers by 5% of theirs. In narrower gaps those were 1.3%, 7% and 27%, the last mostly in a few cases. Cross-sections typically moved under twofold, but at worst by over 10⁵ (in Ge). By the later, fuller set of those repeats, about one in nine distances between the minima, and one in seven Huang–Rhys factors, moved by 10% or more. Searching 26 crossings in all coordinates changed their barriers by about 20% of their mean, and lowered 5 by over 0.1 eV. In a small cell, VASP's HSE06 repeated 172 sums of the two relaxation energies to 0.3% of their mean in the wider gaps, and to 0.5% in the narrower. In one more it ended in another electronic state, and was 55% higher. A barrier that rests on an extended curve is rough. Searching 61 defects again, with three times the random moves, found a lower state at 7 of their 183 stable charges (4%).", "definitions": "Q is the mass-weighted distance along the straight line from the higher charge's minimum (x = 0) to the lower's (x = 1). A charge's relaxation energy is its energy at the other's structure above its own minimum. Its phonon energy is from the cell's curvature along Q about that minimum, and its Huang–Rhys factor counts the phonons in its relaxation. A barrier on the curves is the least classical energy at which the two states meet, with the carrier at its band's edge. Tunnelling or a crossing off the line can make a real activation energy far lower, and a repulsive centre's field adds to it. Marcus's is (released − λ)²/4λ, for the mean relaxation energy λ, where the two are within twofold. A capture is inverted if it releases more than the final charge's relaxation energy. Light's energies are vertical ones, between the level and that band's edge. They're given where they lie in the gap and both charges keep the carrier on the defect, and don't show that it glows. A width is at half height, for a Gaussian. It takes one vibration along the line for all those in the cell, and so is narrower than they would give wherever soft and stiff ones both take part. A cross-section is for direct capture by many phonons alone, into one final structure, and is the coefficient over √(3kT/m), with the density-of-states mass. It leaves out capture through excited or hydrogen-like states, other vibrations, Auger capture and light, so a real one can be far larger. The carrier is taken to be in its band, though many oxides trap holes by themselves. A host's atom between the sites, with an empty site beside it, has sometimes just swung aside by about 1 Å, with its bonds whole. A small v is a vacancy.", "notes_with_values_in_HSE06_unless_they_name_another_method": ["Some of these results are doubtful; see the notes after them."], "band_gap_eV": {"HSE06": 0.79, "DD-r²SCAN": 0.7, "HISS": 1.06, "r²SCAN": 0.45}, "level_above_valence_band_eV": {"HSE06": 0.64, "DD-r²SCAN": 0.53, "HISS": 0.9}, "distance_between_the_minima_u½Å": {"HSE06": 0.95, "DD-r²SCAN": 0.89, "HISS": 0.98}, "longest_move_of_an_atom_Å": {"HSE06": 0.03, "DD-r²SCAN": 0.02, "HISS": 0.03}, "states": [{"charge": 0, "net_spin_μB": 0, "structure_in_HSE06": "One Ga lies 0.37 Å from a 4-fold site of Ge, with 1 N at 2.16 Å and 3 Ge at 2.49 Å. One N lies on a 4-fold site of Ge, with 3 Ge at 2.07 Å and 1 Ga at 2.16 Å. Those two atoms are 2.16 Å apart.", "relaxation_energy_eV": {"HSE06": 0.03, "DD-r²SCAN": 0.03, "HISS": 0.04}, "phonon_energy_meV": {"HSE06": 17, "DD-r²SCAN": 17, "HISS": 17}, "Huang_Rhys_factor": {"HSE06": 1.9, "DD-r²SCAN": 1.7, "HISS": 2.1}}, {"charge": -1, "net_spin_μB": 1, "structure_in_HSE06": "One Ga lies 0.40 Å from a 4-fold site of Ge, with 1 N at 2.12 Å and 3 Ge at 2.49 Å. One N lies on a 4-fold site of Ge, with 3 Ge at 2.08 Å and 1 Ga at 2.12 Å. Those two atoms are 2.12 Å apart.", "relaxation_energy_eV": {"HSE06": 0.03, "DD-r²SCAN": 0.03, "HISS": 0.03}, "phonon_energy_meV": {"HSE06": 17, "DD-r²SCAN": 17, "HISS": 17}, "Huang_Rhys_factor": {"HSE06": 1.7, "DD-r²SCAN": 1.6, "HISS": 1.9}}], "electron_capture": {"reaction": "Ga_Ge–N_Ge(0) + e⁻ → Ga_Ge–N_Ge(-1)", "centre": "neutral", "energy_released_eV": {"HSE06": 0.15, "DD-r²SCAN": 0.17, "HISS": 0.16}, "barrier_rests_on_an_extended_curve_in": "HSE06, DD-r²SCAN and HISS", "barrier_on_the_curves_eV": {"HSE06": 0.15, "DD-r²SCAN": "0.2 to 0.3, by where the extension begins", "HISS": 0.14}, "Marcus's_barrier_eV": {"HSE06": 0.13, "DD-r²SCAN": 0.18, "HISS": 0.12}, "emitted_light_eV": {"HSE06": 0.13, "DD-r²SCAN": 0.14, "HISS": 0.13}, "its_width_at_0_K_eV": {"HSE06": 0.05, "DD-r²SCAN": 0.05, "HISS": 0.05}, "absorbed_light_that_frees_the_carrier_eV": {"HSE06": 0.19, "DD-r²SCAN": 0.2, "HISS": 0.2}, "no_cross_section": "No usable electron–phonon coupling was obtained."}, "hole_capture": {"reaction": "Ga_Ge–N_Ge(-1) + h⁺ → Ga_Ge–N_Ge(0)", "centre": "attractive", "energy_released_eV": {"HSE06": 0.64, "DD-r²SCAN": 0.53, "HISS": 0.9}, "barrier_rests_on_an_extended_curve_in": "DD-r²SCAN", "barrier_on_the_curves_eV": {"HSE06": 2.24, "DD-r²SCAN": 1.65, "HISS": "over 2.5"}, "Marcus's_barrier_eV": {"HSE06": "over 2.5", "DD-r²SCAN": 2.28, "HISS": "over 2.5"}, "emitted_light_eV": {"HSE06": 0.61, "DD-r²SCAN": 0.5, "HISS": 0.86}, "its_width_at_0_K_eV": {"HSE06": 0.06, "DD-r²SCAN": 0.05, "HISS": 0.06}, "absorbed_light_that_frees_the_carrier_eV": {"HSE06": 0.67, "DD-r²SCAN": 0.56, "HISS": 0.93}, "doubts_on_the_cross_section": "In HSE06 the capture releases over three times its relaxation energy, where one vibration gives far too little, and other routes usually take over. The coupling along the line is very weak, as it is where symmetry forbids it, so other vibrations, or a band just past the edge, may carry the capture. An attractive centre often captures much faster through its hydrogen-like states.", "direct_multiphonon_cross_section_at_300_K_cm²": {"HSE06": "under 1e-24", "DD-r²SCAN": "under 1e-24", "HISS": "under 1e-24"}, "in_HSE06": {"coupling_eV_per_u½Å": 0.0001, "coupling_taken_at": "Ga_Ge–N_Ge(0)", "Sommerfeld_factor_at_300_K": 3.2}}, "agreement_between_methods": {"the_level_lies": {"in the gap's upper half": "HSE06, DD-r²SCAN and HISS"}, "the_lower_barrier_on_the_curves_is": {"the electron's": "HSE06 and HISS"}, "the_electron's_capture_is": {"inverted": "HSE06, DD-r²SCAN and HISS"}, "the_hole's_capture_is": {"inverted": "HSE06, DD-r²SCAN and HISS"}, "range_of_λ_among_the_hybrids_as_percent_of_its_mean": 21}, "atoms_in_HSE06": {"orbital_that_takes_the_carrier": "By Löwdin's projections at x = 0.5 and one k-point, which can make like atoms differ, it has 9% on N1 (mostly s), 8% on Ge3 (mostly p), 8% on Ge2 (mostly p) and 6% on Ge1 (mostly p), and 28% on the half of the atoms that is furthest from the defect.", "bonds_and_near_distances_that_change_most_Å_from_0_to_-1": ["Ga1–N1 2.165 → 2.123", "Ge13–Ge2 2.519 → 2.504", "Ge14–Ge3 2.519 → 2.504", "Ge1–Ge10 2.519 → 2.504", "Ge12–Ge3 2.519 → 2.504", "Ge1–Ge11 2.519 → 2.504"], "columns": "atom | place at x = 0, in Å from the defect's middle | move to x = 1, in Å | moments at x = 0 and 1, in μB", "nearest_atoms": ["Ga1 | -0.62 -0.62 0.62 | 0.01 0.01 -0.01 | 0.00 0.04", "N1 | 0.62 0.62 -0.62 | -0.01 -0.01 0.01 | 0.00 0.06", "Ge1 | -0.62 1.79 -1.79 | -0.02 -0.01 0.01 | 0.00 0.07", "Ge2 | 1.79 1.79 0.62 | -0.01 -0.01 0.02 | 0.00 0.07", "Ge3 | 1.79 -0.62 -1.79 | -0.01 -0.02 0.01 | 0.00 0.07", "Ge4 | -2.16 -2.17 -0.58 | 0.01 0.01 0.01 | 0.00 0.01", "Ge5 | -2.16 0.58 2.17 | 0.01 -0.01 -0.01 | 0.00 0.01", "Ge6 | 0.58 -2.17 2.17 | -0.01 0.01 -0.01 | 0.00 0.01", "Ge7 | 3.34 3.34 -0.60 | -0.01 -0.01 0.02 | 0.00 0.01", "Ge8 | 3.34 0.60 -3.34 | -0.01 -0.02 0.01 | 0.00 0.01", "Ge9 | 0.60 3.34 -3.34 | -0.02 -0.01 0.01 | 0.00 0.01", "Ge10 | -2.18 0.54 -3.32 | -0.01 0.02 0.00 | 0.00 0.02", "Ge11 | -2.18 3.32 -0.54 | -0.01 0.00 -0.02 | 0.00 0.02", "Ge12 | 3.32 -2.18 -0.54 | 0.00 -0.01 -0.02 | 0.00 0.02", "Ge13 | 0.54 3.32 2.18 | 0.02 0.00 0.01 | 0.00 0.02", "Ge14 | 0.54 -2.18 -3.32 | 0.02 -0.01 0.00 | 0.00 0.02"]}, "curves_in_HSE06": {"columns": "x | Q in u½Å | the cell's energy in eV above its own minimum, of Ga_Ge–N_Ge(0) | of Ga_Ge–N_Ge(-1). Brackets mark a point that the curve leaves out, as one charge's electrons are changing their state there or before it, and a dash one that wasn't obtained.", "points": ["-9.53 | -9.04 | 2.590 | –", "-6.91 | -6.54 | 1.391 | (1.605)", "-4.45 | -4.22 | 0.591 | (0.781)", "-2.11 | -2.00 | 0.135 | (0.265)", "0.00 | 0.00 | 0.000 | 0.029", "0.50 | 0.47 | 0.008 | 0.007", "1.00 | 0.95 | 0.032 | 0.000", "3.20 | 3.03 | 0.332 | 0.149", "5.37 | 5.09 | 0.966 | 0.617", "7.48 | 7.08 | 1.935 | 1.419", "9.59 | 9.09 | 3.309 | 2.625"]}, "host_crystal": {"primitive_cell_Å": ["0.0000 2.8289 -2.8289", "-2.8285 -2.8288 0.0000", "0.0000 2.8289 2.8289"], "supercell_matrix": [[3, 6, 3], [3, 0, 3], [3, 0, -3]], "nearest_image_Å": 17, "means_over_directions_in_HSE06": {"optical_permittivity": 15.36, "static_permittivity": 15.4}, "masses_of_one_band_and_valley_in_HSE06": {"electron": {"density_of_states": 0.21, "harmonic_mean": 0.12}, "hole": {"density_of_states": 0.39, "harmonic_mean": 0.077}}}, "notes_on_the_results": {"notes_with_values_in_HSE06_unless_they_name_another_method": ["In HSE06, DD-r²SCAN and HISS the carrier's orbital reaches across much of the cell, so its values may depend on the cell's size.", "In r²SCAN a carrier spread over the cell on relaxing, so there are no values."]}, "run_times": ["HSE06 relaxation and search for lower electronic states in our DFT code, 3 runs (216 atoms): 47 to 71 s each on one H100.", "HSE06 in our DFT code: both charges' relaxations, the points of both curves, and the searches for lower electronic states (216 atoms): 512 s on one H100.", "HSE06 relaxation of the perfect supercell, and band edges in the primitive cell, in our DFT code (216 atoms): 23 s on one H200.", "HSE06 electron–phonon couplings with the band edges in our DFT code (216 atoms): 177 s on one H100.", "DD-r²SCAN in our DFT code: both charges' relaxations, the points of both curves, and the searches for lower electronic states (216 atoms): 707 s on one H100.", "DD-r²SCAN relaxation of the perfect supercell, and band edges in the primitive cell, in our DFT code (216 atoms): 24 s on one H200.", "HISS in our DFT code: both charges' relaxations, the points of both curves, and the searches for lower electronic states (216 atoms): 601 s on one H100.", "HISS relaxation of the perfect supercell, and band edges in the primitive cell, in our DFT code (216 atoms): 38 s on one H200.", "r²SCAN in our DFT code: both charges' relaxations, the points of both curves, and the searches for lower electronic states (216 atoms): 6,038 s on 32 vCPUs (AMD EPYC 9755).", "r²SCAN relaxation of the perfect supercell, and band edges in the primitive cell, in our DFT code (216 atoms): 76 s on 32 vCPUs (AMD EPYC)."]}